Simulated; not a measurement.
{"formula": "OsB2", "space_group": "P6_3/mmc", "property": "orbital make-up of the electronic states", "method": {"name": "r²SCAN, with Löwdin's projections of the states", "program": "our DFT code", "known_error": "In our tests on 61 crystals, our DFT code and VASP agreed within 0.05 eV on a centre and 1 point on a share nine times in ten, but another choice of orbitals often changes a share by 10 to 60% of itself, and typically moves a centre by 0.1 eV, or by 0.3 for an early metal's d and 0.7 for a metal's p."}, "notes": ["Our DFT code projects the states on free atoms' orbitals, made orthogonal by Löwdin's method, and our own script averages over energy, so counts and shares are approximate.", "A shell's centre is the mean energy of the middle 80% of its filled states, over all its element's atoms, and its marks are the means around their 10% and 90% points. Its count includes its share of the bonds, so a formally empty shell has one too.", "Energies are from the Fermi level, and states are counted down to −12 eV, or −17 for B 2p. A shell may have gaps between its marks, so its centre is a mean and needn't be a level. Weight in a distant band can pull a mark far out, and the centre too.", "Densities of states are of both spins, and are converged to about 5%, except beside narrow peaks and in dips. Those at the Fermi level are averaged over about 0.1 eV, so beside a steep edge they take in its tail.", "The rest of the states lies in shells that aren't named, such as most elements' outer s, or in no orbital, as between the atoms. Most metals' empty p shells aren't projected on, so their neighbours' counts and shares take in part of that weight.", "These states are calculated without spin–orbit coupling, which would split Os 5d."], "structure": {"cell": {"a": 2.931, "c": 7.29}, "sites": [["Os", "2c", "1/3", "2/3", 0.25], ["B", "4f", "1/3", "2/3", 0.5531]], "relaxed_in": "r²SCAN", "starting_structure": "a calculated one from the Materials Cloud three-dimensional crystals database, as copied in the data set Massive Atomic Diversity"}, "values": {"filled_shells": {"Os 5d": {"electrons_per_atom": 6.6, "centre_eV": -5.18, "lower_mark_eV": -8.7, "upper_mark_eV": -1.8}, "B 2p": {"electrons_per_atom": 2.5, "centre_eV": -6.62, "lower_mark_eV": -11.6, "upper_mark_eV": -3.0}}, "states_at_the_fermi_level_per_eV_per_atom": 0.31, "mean_states_per_eV_per_atom_in_ranges_from_the_fermi_level": {"−1.5 to 0 eV": 0.16, "−0.3 to 0 eV": 0.23, "0 to 0.3 eV": 0.38, "0 to 1.5 eV": 0.41}, "shares_at_the_fermi_level_percent": {"Os 5d": 67, "B 2p": 25, "the rest": 8}, "states_at_the_fermi_level_per_eV_per_atom_of_its_element": {"Os 5d": 0.63, "B 2p": 0.12}}, "ground_state": {"method": "r²SCAN", "program": "our DFT code", "energy_above_hull_meV_per_atom": 13, "magnetic_order": "none"}, "notes_on_the_results": {"notes": ["Within 1.5 eV of the Fermi level the density of states, per eV and atom and averaged over about 0.1 eV, is highest (0.51) at +0.60 eV. It stays above half of that from −0.08 to +1.38 eV. Within 1.5 eV of the Fermi level it is lowest (0.11) at −0.85 eV.", "The remaining notes are on the crystal's structure and ground state.", "The crystal lies 13 meV per atom above another structure of this formula, a measured one (COD 1510804) in space group Pmmn."]}, "run_times": {"this_property": ["Our DFT code, r²SCAN single point with density of states (6 atoms, 980 k-points, 6,084-point k-mesh for the density of states): 13 s on 4 vCPUs (AMD EPYC)."]}}